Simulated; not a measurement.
{"formula": "CuMn2Te4", "space_group": "Fd-3m", "property": "Bader charges", "method": {"name": "r²SCAN+rVV10, with Bader's analysis of the density", "program": "our DFT code", "known_error": "In our tests on over 100 crystals, our DFT code's and VASP's mean charges of an element differed by 0.01 e in the median, and by about 0.3 e at most, in perchlorates, where our DFT code's match a calculation with all the electrons."}, "notes": ["A Bader charge is not an oxidation state: in a salt it's usually smaller, and in an alloy it also counts how the atoms share the space.", "Our own script averages the atoms' charges, and gives any maximum of the density on a bond between two like atoms of a non-metal or metalloid to those atoms.", "Electrons between the atoms, as in an electride, count as an atom's unless the density has a maximum there.", "The values leave out spin–orbit coupling.", "The remaining notes are on the crystal's structure and ground state.", "r²SCAN+rVV10 can give a metal moments that are too large, or that the real one lacks, and can choose the wrong order."], "structure": {"origin_choice": 2, "cell": {"a": 11.236}, "sites": [["Cu", "8a", 0.125, 0.125, 0.125], ["Mn", "16d", 0.5, 0.5, 0.5], ["Te", "32e", 0.2552, 0.2552, 0.2552]], "relaxed_in": "r²SCAN+rVV10", "starting_structure": "a calculated one, made by putting other elements into a structure from the Materials Project or the Crystallography Open Database and relaxing it with the learned potential PET-OMat"}, "values": {"mean_charges_e": {"Cu": 0.22, "Mn": 0.92, "Te": -0.51}, "mean_basin_volumes_Å3": {"Cu": 16.7, "Mn": 12.6, "Te": 33.9}}, "ground_state": {"method": "r²SCAN+rVV10", "program": "our DFT code", "energy_above_hull_meV_per_atom": 0, "magnetic_order": "ferromagnetic"}, "run_times": {"this_property": ["Our DFT code, r²SCAN+rVV10 single point with Bader charges (14 atoms, 7×7×7 k-mesh, spin-polarised): 44 s on 16 vCPUs (AMD EPYC)."]}}